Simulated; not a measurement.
{"material": "amorphous SiO₂/largely crystalline HfO₂ with an oxide layer of 75% W and 25% Y", "family": "dipole layers between amorphous silica and largely crystalline hafnia", "design": {"dopant": "Y", "codopant": "W", "share": 75}, "added_cations_1e14_per_cm2": {"W": 5.44, "Y": 1.81}, "method": "Learned potentials made this structure. NEP89 quenched the two films, and PET-MAD relaxed them, and then, with every mass set to 25 u, melted the middle of the stack at 5000 K, held it at 3200 K for 4.5 ps, cooled it to 1400 K in 9 ps and then to 100 K, and relaxed it. r²SCAN at 500 eV (PAW, Γ point, dipole correction) then relaxed it for up to 12 steps, towards 0.12 eV/Å. Atoms tagged 0 stayed where the potentials put them, and those tagged 2 moved as one body. The undoped stacks' and crystalline oxides' values were calculated beforehand in the DFT code, with the same PAW files. A threshold shift is the vacuum step of a blank, which is the same stack with a layer of HfO₂, less this stack's.", "check_against_measurements": "This method missed its check: for six elements, differences between mean shifts were 0.32 V off, where 0.25 was allowed and predicting no change gives 0.44. That supports a large change's direction, and not its size. The other quantities are unchecked. No measured shift was compared for W. Measured with Y alone, in other stacks: −0.14 V for 0.1 nm of its oxide, and −0.22 V for 0.7 nm (Zheng et al., IEEE Transactions on Electron Devices, 2022).", "limits": "There is no silicon channel, gate metal or fixed charge, and the layer was put at the interface by hand. The potentials have no explicit long-range electrostatics. PET-MAD's energies favour large dipoles more than r²SCAN's do, so it probably exaggerates differences between layers. The slab's free faces can set its gap. The melt's height is fixed by an assumed volume for each oxide, which the added thickness mostly repeats.", "note": "This is one small glass. Its step scatters from glass to glass by 0.6 to 1.2 V, depending on the layer, so only the mean of many is a prediction. A state's shares are as the DFT code divides it among the atoms, and another division would give other shares.", "zero_of_the_shifts": "The blank only adds HfO₂ to HfO₂, which should shift nothing, yet its vacuum step lies 0.26 ± 0.05 V from that of the stack with no layer, for an unknown cause. So the zero of these shifts is unsure by about that much, and those from the blank were mostly more negative than the measured ones. This layer's mean shift is negative from the blank and positive from the stack with no layer, so the calculation doesn't show which way it moves a threshold.", "threshold_shift_of_all_cells_V": {"mean": -0.235, "standard_error": 0.076, "cells": 127, "mean_from_the_stack_with_no_layer": 0.027}, "r2SCAN": {"vacuum_step_hafnia_less_silica_eV": -1.601, "slab_gap_eV": 2.769, "highest_filled_state_shares": {"Si": 0.0, "O": 0.95, "Hf": 0.05, "W": 0.0, "Y": 0.0}, "lowest_empty_state_shares": {"Si": 0.0, "O": 0.38, "Hf": 0.09, "W": 0.53, "Y": 0.0}, "threshold_shift_V": -0.491, "largest_force_left_eV_per_angstrom": 0.108, "dopants": {"W": {"effective_coordination_number": 4.59, "oxygen_bond_angstrom": 1.84, "share_of_its_oxygens_on_Si": 0.07, "share_of_its_oxygens_on_Hf": 0.7}, "Y": {"effective_coordination_number": 5.35, "oxygen_bond_angstrom": 2.282, "share_of_its_oxygens_on_Si": 0.0, "share_of_its_oxygens_on_Hf": 0.58}}, "Si_O_Si_bridges": 47, "oxygens_on_one_Si": 2, "O_O_bonds": 0}, "structure_from_the_learned_potentials": {"cell_angstrom": [10.5, 10.5, 30.0], "elements": "Si O Si Si Si O O O O Si O O Si O O O O O Si O O Si O O Si Si O Si O Si O O O O Si O O Si O Si O O O Si Si O Si Si Si O Si O O O Si O O O O O O O O Si O O O O O Si O O O Hf Hf Hf Hf Hf Hf O Hf O Hf O O O O O Hf Hf O O O O Hf O O O Hf O O O O O Hf O O O O Hf Hf Hf Hf O O O O O O O O Hf O Hf O O O Hf O O O O Hf O O O O Hf O Hf O O Hf O O O O O O O W O W O O W O O O O O O Y W O O W Y O W O O O", "tags": "11110110001110111110001100100110001001000111100100111100011001000011011112122121111121212221122221111212121121221211221111211221112211222222122211111111111111111111111111111", "positions_angstrom": [[8.905, 8.764, 11.627], [8.63, 10.336, 11.808], [6.186, 7.544, 11.503], [2.277, 7.232, 9.266], [8.864, 7.868, 6.169], [10.254, 1.984, 11.603], [1.552, 6.026, 10.076], [5.533, 2.681, 6.506], [7.373, 4.471, 5.866], [2.384, 2.802, 8.722], [5.662, 0.882, 12.811], [9.3, 3.919, 10.141], [4.978, 4.855, 11.513], [10.433, 10.126, 8.397], [4.176, 10.172, 10.436], [8.746, 1.215, 9.592], [8.989, 8.303, 10.065], [3.329, 1.814, 9.526], [7.89, 7.473, 9.207], [9.747, 3.645, 5.217], [7.304, 3.575, 8.31], [9.928, 2.061, 5.597], [5.965, 6.022, 12.067], [10.339, 8.494, 12.274], [4.35, 5.27, 8.626], [6.373, 3.944, 7.016], [2.502, 8.345, 10.372], [0.784, 9.171, 7.385], [3.167, 4.187, 8.507], [1.874, 5.573, 11.62], [0.862, 4.337, 11.866], [6.188, 0.344, 5.487], [8.029, 0.079, 7.333], [1.421, 7.861, 8.07], [0.146, 3.342, 10.821], [2.064, 2.247, 7.258], [4.922, 0.519, 7.84], [6.1, 2.035, 11.733], [10.311, 8.581, 6.248], [8.949, 4.845, 5.999], [3.718, 6.763, 8.705], [1.656, 6.729, 12.703], [7.572, 8.019, 12.212], [8.535, 4.504, 8.867], [4.601, 0.846, 9.428], [1.906, 10.106, 6.702], [2.13, 1.106, 6.125], [8.844, 1.299, 11.208], [5.07, 1.144, 6.34], [5.334, 5.141, 7.357], [3.51, 9.065, 11.391], [4.799, 8.253, 11.929], [5.826, 1.571, 10.198], [7.98, 5.894, 9.431], [7.746, 10.481, 5.727], [3.649, 1.097, 5.541], [9.071, 6.394, 5.494], [5.218, 4.884, 9.919], [5.363, 3.417, 12.107], [9.815, 1.931, 7.226], [0.899, 1.515, 5.126], [9.246, 1.21, 16.99], [9.45, 4.824, 7.556], [9.256, 0.728, 8.165], [8.181, 7.773, 7.654], [7.981, 8.925, 5.287], [3.411, 5.111, 11.783], [4.081, 10.494, 15.273], [8.751, 1.072, 5.01], [1.236, 8.255, 13.057], [6.432, 7.799, 9.892], [1.062, 2.999, 9.56], [1.093, 6.193, 16.111], [7.052, 9.207, 24.561], [3.123, 6.522, 16.458], [8.802, 6.623, 23.462], [5.3, 1.372, 23.46], [3.44, 5.092, 20.801], [5.3, 6.621, 23.463], [0.196, 0.846, 14.572], [7.08, 5.353, 20.823], [1.604, 3.959, 20.915], [7.972, 10.188, 17.576], [3.937, 8.708, 19.554], [1.799, 0.002, 24.931], [0.438, 6.2, 19.057], [0.055, 5.215, 22.983], [1.495, 9.218, 20.402], [0.051, 9.21, 24.562], [1.8, 6.622, 23.467], [0.048, 10.464, 22.978], [1.844, 1.077, 21.335], [10.415, 1.715, 19.622], [3.549, 10.459, 22.976], [0.051, 3.958, 24.564], [7.052, 2.484, 23.172], [1.798, 2.808, 24.987], [6.882, 3.433, 20.289], [0.129, 4.842, 17.331], [3.367, 0.913, 19.273], [8.8, 6.351, 21.293], [8.802, 8.059, 24.989], [9.603, 9.049, 16.699], [5.3, 0.0, 24.932], [7.294, 10.125, 20.816], [0.052, 7.74, 23.172], [1.839, 6.509, 21.31], [3.278, 6.047, 19.061], [8.799, 0.001, 24.936], [3.438, 10.24, 20.873], [8.802, 1.372, 23.461], [3.551, 9.208, 24.56], [10.298, 10.305, 20.852], [1.801, 8.062, 24.99], [5.312, 0.786, 21.093], [4.594, 1.847, 17.341], [7.053, 10.458, 22.976], [3.55, 7.734, 23.174], [9.126, 3.774, 18.441], [4.765, 7.54, 17.346], [7.438, 1.429, 19.054], [5.38, 2.11, 19.169], [0.05, 2.492, 23.169], [1.947, 2.451, 19.621], [9.23, 6.284, 16.86], [7.052, 7.734, 23.173], [8.798, 5.25, 24.933], [2.022, 7.576, 19.299], [6.072, 10.009, 18.608], [6.205, 4.951, 15.603], [5.301, 2.808, 24.986], [3.547, 5.207, 22.98], [0.08, 5.382, 20.884], [8.863, 9.193, 21.615], [7.048, 5.208, 22.978], [3.55, 2.485, 23.172], [5.299, 5.249, 24.936], [3.549, 3.956, 24.563], [8.802, 2.809, 24.989], [1.798, 1.374, 23.458], [3.677, 4.513, 16.44], [5.301, 8.059, 24.987], [7.051, 3.956, 24.561], [1.801, 5.251, 24.943], [7.156, 8.258, 17.346], [6.601, 6.389, 19.102], [6.166, 9.148, 14.324], [9.179, 3.855, 21.065], [1.632, 0.991, 17.066], [0.868, 8.299, 14.637], [5.876, 8.032, 18.751], [0.097, 3.414, 15.844], [0.23, 1.619, 16.091], [2.23, 8.245, 17.441], [8.671, 7.457, 14.644], [8.734, 2.639, 19.77], [1.452, 3.659, 18.194], [7.692, 2.24, 11.832], [2.471, 9.278, 12.651], [5.444, 2.402, 14.949], [5.232, 5.943, 21.346], [6.115, 3.641, 17.902], [3.429, 10.269, 17.347], [5.242, 3.597, 16.314], [6.294, 8.413, 20.56], [6.891, 0.494, 15.963], [9.984, 7.574, 15.786], [6.276, 7.181, 15.408], [8.688, 1.27, 21.329], [5.687, 0.334, 14.622], [8.91, 9.891, 19.315], [3.94, 3.32, 19.993], [4.143, 6.97, 14.953]]}, "structure_after_r2SCAN": {"cell_angstrom": [10.5, 10.5, 30.0], "elements": "Si O Si Si Si O O O O Si O O Si O O O O O Si O O Si O O Si Si O Si O Si O O O O Si O O Si O Si O O O Si Si O Si Si Si O Si O O O Si O O O O O O O O Si O O O O O Si O O O Hf Hf Hf Hf Hf Hf O Hf O Hf O O O O O Hf Hf O O O O Hf O O O Hf O O O O O Hf O O O O Hf Hf Hf Hf O O O O O O O O Hf O Hf O O O Hf O O O O Hf O O O O Hf O Hf O O Hf O O O O O O O W O W O O W O O O O O O Y W O O W Y O W O O O", "tags": "11110110001110111110001100100110001001000111100100111100011001000011011112122121111121212221122221111212121121221211221111211221112211222222122211111111111111111111111111111", "positions_angstrom": [[8.931, 8.778, 11.632], [8.655, 10.352, 11.807], [6.214, 7.572, 11.52], [2.286, 7.247, 9.267], [8.864, 7.868, 6.169], [10.271, 1.999, 11.594], [1.553, 6.062, 10.098], [5.533, 2.681, 6.506], [7.373, 4.471, 5.866], [2.384, 2.802, 8.722], [5.709, 1.001, 12.89], [9.313, 3.936, 10.137], [4.987, 4.891, 11.506], [10.433, 10.126, 8.397], [4.23, 10.178, 10.421], [8.75, 1.222, 9.589], [9.006, 8.301, 10.074], [3.329, 1.808, 9.525], [7.901, 7.482, 9.212], [9.747, 3.645, 5.217], [7.304, 3.575, 8.31], [9.928, 2.061, 5.597], [5.977, 6.05, 12.049], [10.373, 8.514, 12.268], [4.35, 5.27, 8.626], [6.373, 3.944, 7.016], [2.552, 8.36, 10.364], [0.784, 9.171, 7.385], [3.167, 4.187, 8.507], [1.882, 5.606, 11.639], [0.864, 4.371, 11.879], [6.188, 0.344, 5.487], [8.029, 0.079, 7.333], [1.421, 7.861, 8.07], [0.156, 3.369, 10.829], [2.064, 2.247, 7.258], [4.922, 0.519, 7.84], [6.126, 2.086, 11.743], [10.311, 8.581, 6.248], [8.949, 4.845, 5.999], [3.718, 6.763, 8.705], [1.688, 6.775, 12.721], [7.605, 8.031, 12.237], [8.533, 4.511, 8.866], [4.62, 0.868, 9.427], [1.906, 10.106, 6.702], [2.13, 1.106, 6.125], [8.863, 1.316, 11.202], [5.07, 1.144, 6.34], [5.334, 5.141, 7.357], [3.554, 9.089, 11.38], [4.837, 8.294, 11.954], [5.828, 1.605, 10.218], [7.972, 5.9, 9.43], [7.746, 10.481, 5.727], [3.649, 1.097, 5.541], [9.071, 6.394, 5.494], [5.219, 4.894, 9.915], [5.388, 3.464, 12.108], [9.815, 1.931, 7.226], [0.899, 1.515, 5.126], [9.5, 1.448, 16.977], [9.45, 4.824, 7.556], [9.256, 0.728, 8.165], [8.181, 7.773, 7.654], [7.981, 8.925, 5.287], [3.42, 5.139, 11.79], [4.28, 10.676, 15.41], [8.751, 1.072, 5.01], [1.283, 8.318, 13.036], [6.453, 7.831, 9.908], [1.076, 3.018, 9.575], [1.322, 6.484, 16.247], [7.268, 9.606, 24.677], [3.361, 6.791, 16.625], [9.018, 7.022, 23.578], [5.516, 1.77, 23.575], [3.671, 5.491, 20.909], [5.516, 7.02, 23.579], [0.465, 1.172, 14.549], [7.348, 5.692, 20.954], [1.818, 4.371, 21.057], [8.238, 10.478, 17.653], [4.146, 9.073, 19.659], [2.015, 0.401, 25.046], [0.642, 6.546, 19.152], [0.271, 5.613, 23.099], [1.699, 9.603, 20.481], [0.268, 9.609, 24.678], [2.016, 7.02, 23.582], [0.264, 10.863, 23.094], [2.048, 1.447, 21.469], [10.626, 2.086, 19.73], [3.765, 10.858, 23.091], [0.268, 4.356, 24.68], [7.268, 2.883, 23.288], [2.015, 3.207, 25.103], [7.099, 3.768, 20.394], [0.355, 5.106, 17.4], [3.546, 1.286, 19.396], [9.024, 6.766, 21.432], [9.018, 8.458, 25.105], [9.856, 9.284, 16.828], [5.516, 0.399, 25.048], [7.503, 10.486, 20.93], [0.268, 8.139, 23.287], [2.071, 6.922, 21.414], [3.467, 6.395, 19.148], [9.015, 0.399, 25.052], [3.641, 10.61, 20.982], [9.018, 1.771, 23.577], [3.768, 9.606, 24.676], [10.512, 10.693, 20.969], [2.017, 8.46, 25.106], [5.524, 1.151, 21.186], [4.863, 2.109, 17.459], [7.269, 10.856, 23.092], [3.766, 8.132, 23.29], [9.322, 4.006, 18.406], [5.018, 7.802, 17.524], [7.64, 1.813, 19.078], [5.582, 2.498, 19.277], [0.267, 2.891, 23.285], [2.164, 2.845, 19.801], [9.412, 6.495, 16.906], [7.268, 8.133, 23.288], [9.014, 5.649, 25.049], [2.212, 7.945, 19.388], [6.365, 10.304, 18.758], [6.428, 5.176, 15.657], [5.517, 3.207, 25.102], [3.763, 5.606, 23.096], [0.302, 5.804, 21.002], [9.076, 9.591, 21.741], [7.265, 5.607, 23.094], [3.766, 2.884, 23.288], [5.515, 5.648, 25.052], [3.766, 4.355, 24.679], [9.019, 3.207, 25.105], [2.014, 1.772, 23.574], [3.868, 4.749, 16.47], [5.517, 8.458, 25.102], [7.267, 4.355, 24.677], [2.017, 5.65, 25.058], [7.408, 8.546, 17.495], [6.893, 6.729, 19.249], [6.355, 9.347, 14.421], [9.366, 4.32, 21.018], [1.887, 1.272, 17.045], [0.973, 8.45, 14.619], [6.122, 8.359, 18.905], [0.392, 3.708, 15.903], [0.485, 1.898, 16.092], [2.46, 8.558, 17.531], [8.816, 7.757, 14.763], [8.927, 2.982, 19.813], [1.676, 3.985, 18.325], [7.72, 2.268, 11.822], [2.503, 9.338, 12.614], [5.614, 2.6, 15.048], [5.472, 6.284, 21.452], [6.23, 4.022, 18.01], [3.652, 10.588, 17.49], [5.439, 3.855, 16.372], [6.486, 8.764, 20.717], [7.079, 0.695, 16.058], [10.166, 7.815, 15.872], [6.521, 7.421, 15.579], [8.887, 1.673, 21.426], [5.861, 0.527, 14.721], [9.121, 10.286, 19.437], [4.142, 3.704, 20.118], [4.388, 7.23, 15.134]]}, "run_times": ["melt and quench of 2 cells with the learned potential PET-MAD, 64 runs (173 atoms): 2,105 to 6,368 s each on 4 vCPUs (AMD EPYC, Intel Xeon).", "r²SCAN relaxation, 128 runs (173 atoms): 142 to 796 s each on 16 vCPUs (AMD EPYC, Intel Xeon).", "HSE06 single point, 4 runs (173 atoms): 520 to 941 s each on 16 vCPUs (AMD EPYC, Intel Xeon)."]}